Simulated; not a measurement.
{"formula": "MnPt3O8", "space_group": "R-3m", "property": "magnetic ground state among collinear orders", "method": {"name": "r²SCAN+rVV10", "program": "dft", "known_error": "On insulators without a U in our tests, it told rightly whether a magnet has a net moment or is an antiferromagnet in 124 of 135, missed measured ordered moments by 0.4 μB on average, and gave an order to 9 of 22 that really have none. Its competing phases and elements may have used one too. Put on one zero, their energies agreed within 0.13 meV per atom in nine of ten, but about one magnetic run in fifty ended in another state."}, "notes": ["The moments are spins alone, and a site's is that within a sphere whose radius is about 0.4 of its atom's shortest bond.", "The values with spin–orbit coupling rest on a further run, with no atom moved and the spins started along c. All the others leave it out.", "Without a U, the gap in r²SCAN+rVV10 of a compound with moments on an open d shell can be several times too narrow."], "caution": "Some of these results are doubtful; see the notes after them.", "values": {"magnetic_order": "antiferromagnetic", "kind_of_order_is_decided_in_this_method": true, "net_moment_μB_per_formula_unit": 0.0, "site_moments_μB": {"Mn": [2.64, -2.64]}, "with_spin_orbit": {"sizes_of_spin_moments_μB": {"Mn": 2.64}}, "without_it_on_the_same_k_points": {"sizes_of_spin_moments_μB": {"Mn": 2.64}}, "list_of_orders": [{"order": "the ground state's order (spins opposed in 1/3 of the Mn–Mn pairs at 5.53 Å)", "energy_meV_per_magnetic_atom": -11.1}, {"order": "spins opposed in 2/3 of the Mn–Mn pairs at 5.53 Å", "energy_meV_per_magnetic_atom": -11.0}, {"order": "spins opposed in all of the Mn–Mn pairs at 5.53 Å", "energy_meV_per_magnetic_atom": -0.4}, {"order": "parallel spins", "energy_meV_per_magnetic_atom": 0}]}, "structure": {"cell": {"a": 6.107, "c": 12.782}, "sites": [["Mn", "3a", 0, 0, 0], ["Pt", "9e", 0.5, 0, 0], ["O", "6c", 0, 0, 0.2579], ["O", "18h", 0.16, 0.84, 0.0729]], "relaxed_in": "r²SCAN+rVV10", "starting_structure": "a calculated one from the Alexandria database"}, "ground_state": {"method": "r²SCAN+rVV10", "program": "dft", "energy_above_hull_meV_per_atom": 108}, "notes_on_the_results": {"notes": ["By their coarse meshes of k-points, the list's energies can be several meV off.", "Spins are opposed in 1/3 of the Mn–Mn pairs at 5.53 Å and in 2/3 at 6.11 Å. The spins form alternating (101) layers, 4.9 Å apart.", "This is the lowest state found from nine collinear starts. The list's distances and energies, per Mn, are from rougher runs with fewer k-points, on the structure relaxed from parallel spins. With the two compared states relaxed and with the full k-points, this state lies 11.0 meV per Mn below parallel spins. The list leaves out the state without moments, which lies at +2254.", "By our own fit to the orders' energies, the couplings compete. So a non-collinear order, which this search leaves out, may be lower."]}}